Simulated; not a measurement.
{"material": "amorphous SiO₂/largely crystalline HfO₂ with an oxide layer of 75% Na and 25% Li", "family": "dipole layers between amorphous silica and largely crystalline hafnia", "design": {"dopant": "Li", "codopant": "Na", "share": 75}, "added_cations_1e14_per_cm2": {"Li": 1.81, "Na": 5.44}, "method": "Learned potentials made this structure. NEP89 quenched the two films, and PET-MAD relaxed them, and then, with every mass set to 25 u, melted the middle of the stack at 5000 K, held it at 3200 K for 4.5 ps, cooled it to 1400 K in 9 ps and then to 100 K, and relaxed it. r²SCAN at 500 eV (PAW, Γ point, dipole correction) then relaxed it for up to 12 steps, towards 0.12 eV/Å. Atoms tagged 0 stayed where the potentials put them, and those tagged 2 moved as one body. The undoped stacks' and crystalline oxides' values were calculated beforehand in the DFT code, with the same PAW files. A threshold shift is the vacuum step of a blank, which is the same stack with a layer of HfO₂, less this stack's.", "check_against_measurements": "This method missed its check: for six elements, differences between mean shifts were 0.32 V off, where 0.25 was allowed and predicting no change gives 0.44. That supports a large change's direction, and not its size. The other quantities are unchecked. No measured shift was compared for Li. No measured shift was compared for Na.", "limits": "There is no silicon channel, gate metal or fixed charge, and the layer was put at the interface by hand. The potentials have no explicit long-range electrostatics. PET-MAD's energies favour large dipoles more than r²SCAN's do, so it probably exaggerates differences between layers. The slab's free faces can set its gap. The melt's height is fixed by an assumed volume for each oxide, which the added thickness mostly repeats.", "note": "This is one small glass. Its step scatters from glass to glass by 0.6 to 1.2 V, depending on the layer, so only the mean of many is a prediction. A state's shares are as the DFT code divides it among the atoms, and another division would give other shares.", "zero_of_the_shifts": "The blank only adds HfO₂ to HfO₂, which should shift nothing, yet its vacuum step lies 0.26 ± 0.05 V from that of the stack with no layer, for an unknown cause. So the zero of these shifts is unsure by about that much, and those from the blank were mostly more negative than the measured ones.", "threshold_shift_of_all_cells_V": {"mean": -1.454, "standard_error": 0.088, "cells": 125, "mean_from_the_stack_with_no_layer": -1.189}, "r2SCAN": {"vacuum_step_hafnia_less_silica_eV": 1.329, "slab_gap_eV": 2.798, "highest_filled_state_shares": {"Si": 0.0, "O": 0.95, "Hf": 0.05, "Na": 0.0, "Li": 0.0}, "lowest_empty_state_shares": {"Si": 0.37, "O": 0.61, "Hf": 0.0, "Na": 0.02, "Li": 0.0}, "threshold_shift_V": -1.951, "largest_force_left_eV_per_angstrom": 0.173, "dopants": {"Li": {"effective_coordination_number": 3.14, "oxygen_bond_angstrom": 1.95, "share_of_its_oxygens_on_Si": 0.71, "share_of_its_oxygens_on_Hf": 0.43}, "Na": {"effective_coordination_number": 4.32, "oxygen_bond_angstrom": 2.378, "share_of_its_oxygens_on_Si": 0.73, "share_of_its_oxygens_on_Hf": 0.31}}, "Si_O_Si_bridges": 43, "oxygens_on_one_Si": 10, "O_O_bonds": 0}, "structure_from_the_learned_potentials": {"cell_angstrom": [10.5, 10.5, 28.0], "elements": "Si O O Si Si O O O O Si O O O Si O Si O Si O O O O Si O Si Si Si Si O O Si O O O Si Si Si Si O O O O Si O O O Si O O O O O O O O Si O O O O O O O O O Si O Si O Si O Si O O O Hf O O Hf O Hf Hf Hf O O Hf Hf O Hf O O O Hf O Hf O O O O O Hf Hf O O Hf O Hf O O O O O O Hf Hf O O Hf O O O O O Hf O Hf O O O Hf O Hf O O O Hf Hf O O Hf O O O O Na Li Na O Na Na O Na O Li Na O", "tags": "011110101110101011011100011100110011010010000101001111111101111000100001212211212121211222211211112122212211112111122122121122222212211212112121111111111111", "positions_angstrom": [[6.169, 8.598, 8.531], [9.56, 1.586, 14.049], [9.701, 3.119, 9.889], [9.983, 9.825, 11.021], [8.788, 5.336, 13.559], [3.147, 6.063, 6.772], [3.307, 5.423, 10.714], [7.966, 6.501, 6.028], [5.494, 8.158, 9.946], [9.511, 8.513, 13.631], [9.84, 4.742, 14.678], [3.481, 0.656, 8.192], [7.343, 5.017, 14.059], [1.668, 5.991, 7.462], [6.231, 8.43, 12.58], [1.436, 3.488, 6.163], [3.186, 9.653, 12.274], [3.205, 0.61, 13.055], [7.749, 8.847, 8.722], [1.756, 5.46, 15.507], [5.052, 1.186, 10.194], [1.838, 7.449, 11.402], [9.06, 3.06, 6.508], [9.16, 4.525, 7.153], [2.323, 1.757, 8.379], [10.322, 3.812, 11.285], [4.477, 5.03, 11.744], [1.891, 6.127, 10.504], [2.502, 4.258, 5.15], [5.231, 5.897, 5.372], [8.691, 7.776, 9.468], [9.105, 4.536, 12.1], [0.892, 1.212, 8.901], [1.892, 6.64, 8.942], [6.3, 7.545, 11.294], [0.545, 1.977, 13.704], [6.396, 6.218, 6.516], [1.921, 8.579, 12.621], [6.425, 4.864, 7.453], [9.197, 1.808, 7.542], [9.095, 6.94, 13.373], [5.918, 7.503, 7.372], [6.14, 3.351, 6.876], [2.119, 2.193, 6.827], [5.834, 2.175, 7.946], [3.008, 2.743, 9.499], [3.899, 4.96, 5.799], [3.956, 4.877, 13.241], [10.445, 3.09, 5.568], [4.702, 3.563, 6.127], [0.655, 8.458, 13.692], [3.264, 1.847, 11.984], [0.733, 5.05, 10.755], [0.587, 2.741, 12.193], [0.99, 9.842, 11.524], [4.058, 2.372, 10.727], [5.708, 6.034, 11.527], [9.344, 0.565, 10.109], [7.493, 2.953, 5.994], [5.027, 3.613, 11.114], [7.777, 7.087, 10.626], [9.978, 8.52, 10.027], [1.74, 0.828, 13.754], [9.209, 6.753, 8.36], [0.376, 6.528, 6.541], [5.028, 0.92, 8.61], [9.049, 9.447, 12.322], [9.854, 1.72, 9.024], [5.696, 10.062, 8.11], [9.309, 6.097, 6.911], [1.32, 4.409, 7.523], [0.646, 4.285, 15.549], [7.306, 10.23, 21.032], [5.57, 8.905, 19.21], [2.052, 2.494, 22.798], [5.556, 3.866, 21.323], [0.44, 8.854, 17.16], [10.236, 6.364, 16.994], [3.808, 6.449, 22.426], [2.049, 1.08, 19.022], [2.056, 3.864, 21.325], [5.514, 10.15, 17.586], [9.055, 9.116, 21.325], [5.562, 1.116, 18.944], [5.559, 5.304, 22.849], [7.325, 2.171, 18.672], [0.315, 7.418, 18.65], [7.305, 7.704, 20.841], [0.308, 6.451, 22.426], [0.303, 7.703, 20.841], [9.056, 7.745, 22.799], [7.145, 8.833, 17.172], [2.057, 10.181, 17.619], [5.558, 0.054, 22.848], [3.414, 6.098, 14.701], [9.066, 1.076, 18.781], [9.022, 8.89, 19.005], [0.385, 0.844, 17.102], [2.053, 7.744, 22.801], [4.121, 3.57, 17.057], [2.055, 9.115, 21.327], [7.308, 6.451, 22.425], [3.801, 7.703, 20.842], [7.262, 0.8, 17.007], [0.306, 1.201, 22.423], [0.306, 10.228, 21.035], [0.386, 2.301, 18.655], [5.38, 6.364, 18.756], [3.758, 0.844, 17.154], [9.008, 6.337, 19.197], [0.302, 2.452, 20.839], [1.303, 3.039, 14.738], [0.071, 3.703, 16.976], [8.979, 5.01, 17.701], [7.26, 7.521, 18.705], [9.056, 0.054, 22.849], [3.8, 2.452, 20.84], [5.631, 4.841, 17.424], [0.308, 4.98, 21.036], [2.057, 0.053, 22.849], [2.038, 3.523, 19.17], [5.553, 2.496, 22.794], [2.078, 6.446, 18.556], [3.686, 7.503, 18.763], [2.059, 5.303, 22.85], [3.806, 1.202, 22.424], [9.053, 2.496, 22.795], [3.806, 4.979, 21.035], [5.554, 7.745, 22.797], [9.056, 3.866, 21.323], [7.342, 3.604, 17.195], [7.307, 1.202, 22.422], [3.805, 10.228, 21.035], [9.112, 3.577, 19.184], [7.361, 6.114, 17.2], [5.556, 9.116, 21.324], [3.765, 2.392, 18.675], [7.302, 2.455, 20.838], [5.579, 3.645, 19.19], [9.069, 10.099, 17.323], [9.057, 5.304, 22.849], [3.782, 8.824, 17.229], [7.307, 4.981, 21.033], [2.043, 8.916, 19.228], [3.557, 2.23, 15.358], [4.677, 9.086, 13.382], [7.312, 4.571, 10.671], [4.86, 6.121, 15.962], [7.605, 0.126, 13.686], [7.008, 7.153, 15.189], [3.014, 7.746, 13.718], [8.046, 2.939, 15.115], [8.913, 9.06, 15.004], [0.364, 7.572, 15.74], [2.508, 9.216, 9.851], [4.455, 0.535, 14.021]]}, "structure_after_r2SCAN": {"cell_angstrom": [10.5, 10.5, 28.0], "elements": "Si O O Si Si O O O O Si O O O Si O Si O Si O O O O Si O Si Si Si Si O O Si O O O Si Si Si Si O O O O Si O O O Si O O O O O O O O Si O O O O O O O O O Si O Si O Si O Si O O O Hf O O Hf O Hf Hf Hf O O Hf Hf O Hf O O O Hf O Hf O O O O O Hf Hf O O Hf O Hf O O O O O O Hf Hf O O Hf O O O O O Hf O Hf O O O Hf O Hf O O O Hf Hf O O Hf O O O O Na Li Na O Na Na O Na O Li Na O", "tags": "011110101110101011011100011100110011010010000101001111111101111000100001212211212121211222211211112122212211112111122122121122222212211212112121111111111111", "positions_angstrom": [[6.169, 8.598, 8.531], [9.485, 1.796, 14.146], [9.684, 3.144, 9.81], [10.015, 9.874, 10.896], [8.582, 5.56, 13.263], [3.147, 6.063, 6.772], [3.134, 5.328, 10.871], [7.966, 6.501, 6.028], [5.421, 8.222, 9.92], [9.419, 8.656, 13.423], [9.612, 5.026, 14.404], [3.481, 0.656, 8.192], [7.112, 5.231, 13.661], [1.668, 5.991, 7.462], [6.122, 8.466, 12.545], [1.436, 3.488, 6.163], [3.101, 9.75, 12.426], [3.109, 0.733, 13.139], [7.749, 8.847, 8.722], [1.511, 5.909, 15.181], [5.018, 1.2, 10.197], [1.828, 7.562, 11.282], [9.06, 3.06, 6.508], [9.16, 4.525, 7.153], [2.323, 1.757, 8.379], [10.213, 3.897, 11.197], [4.404, 5.032, 11.812], [1.826, 6.167, 10.508], [2.502, 4.258, 5.15], [5.231, 5.897, 5.372], [8.664, 7.76, 9.479], [8.944, 4.632, 11.892], [0.892, 1.212, 8.901], [1.892, 6.64, 8.942], [6.2, 7.571, 11.268], [0.449, 2.192, 13.707], [6.396, 6.218, 6.516], [1.912, 8.575, 12.591], [6.425, 4.864, 7.453], [9.197, 1.808, 7.542], [8.957, 7.134, 13.034], [5.918, 7.503, 7.372], [6.14, 3.351, 6.876], [2.119, 2.193, 6.827], [5.834, 2.175, 7.946], [3.017, 2.768, 9.463], [3.899, 4.96, 5.799], [4.028, 4.847, 13.344], [10.445, 3.09, 5.568], [4.702, 3.563, 6.127], [0.57, 8.588, 13.538], [3.177, 1.885, 11.96], [0.604, 5.157, 10.703], [0.428, 2.816, 12.137], [1.024, 9.957, 11.353], [4.02, 2.393, 10.729], [5.529, 6.096, 11.409], [9.285, 0.554, 9.992], [7.493, 2.953, 5.994], [4.984, 3.631, 11.137], [7.659, 7.08, 10.568], [9.957, 8.487, 10.023], [1.651, 1.048, 13.824], [9.209, 6.753, 8.36], [0.376, 6.528, 6.541], [5.028, 0.92, 8.61], [9.014, 9.636, 12.153], [9.854, 1.72, 9.024], [5.696, 10.062, 8.11], [9.309, 6.097, 6.911], [1.32, 4.409, 7.523], [0.474, 4.714, 15.232], [7.182, 11.153, 20.607], [5.456, 9.846, 18.77], [1.928, 3.418, 22.373], [5.432, 4.789, 20.898], [0.368, 9.707, 16.746], [10.215, 7.149, 16.653], [3.684, 7.373, 22.0], [1.977, 1.974, 18.63], [1.932, 4.788, 20.9], [5.403, 11.072, 17.121], [8.931, 10.039, 20.9], [5.454, 2.039, 18.472], [5.434, 6.227, 22.424], [7.224, 3.051, 18.279], [0.247, 8.291, 18.249], [7.18, 8.627, 20.416], [0.184, 7.374, 22.0], [0.179, 8.626, 20.416], [8.932, 8.669, 22.374], [7.027, 9.755, 16.759], [1.97, 11.083, 17.203], [5.433, 0.978, 22.423], [3.422, 6.133, 14.787], [8.924, 1.928, 18.415], [8.932, 9.776, 18.591], [0.259, 1.682, 16.781], [1.929, 8.668, 22.376], [3.981, 4.68, 16.383], [1.931, 10.038, 20.902], [7.183, 7.374, 22.0], [3.676, 8.626, 20.417], [7.202, 1.715, 16.537], [0.182, 2.125, 21.998], [0.182, 11.152, 20.61], [0.254, 3.119, 18.323], [5.325, 7.296, 18.4], [3.625, 1.857, 16.728], [8.907, 7.236, 18.809], [0.178, 3.376, 20.414], [1.183, 3.41, 14.559], [-0.119, 4.384, 16.699], [8.898, 5.887, 17.34], [7.172, 8.446, 18.296], [8.932, 0.977, 22.424], [3.675, 3.376, 20.414], [5.605, 5.792, 17.074], [0.183, 5.903, 20.611], [1.932, 0.976, 22.424], [1.928, 4.433, 18.71], [5.429, 3.419, 22.369], [2.05, 7.369, 18.068], [3.624, 8.451, 18.342], [1.934, 6.226, 22.425], [3.682, 2.125, 21.998], [8.929, 3.419, 22.37], [3.682, 5.902, 20.61], [5.429, 8.668, 22.372], [8.932, 4.79, 20.898], [7.232, 4.494, 16.839], [7.182, 2.125, 21.997], [3.681, 11.152, 20.61], [8.968, 4.447, 18.812], [7.301, 7.009, 16.807], [5.431, 10.04, 20.899], [3.605, 3.348, 18.228], [7.177, 3.378, 20.413], [5.35, 4.558, 18.727], [8.998, 10.98, 16.953], [8.933, 6.228, 22.424], [3.683, 9.795, 16.811], [7.183, 5.905, 20.608], [1.945, 9.816, 18.804], [3.769, 2.95, 14.807], [4.569, 9.063, 13.502], [7.119, 4.61, 10.616], [4.844, 7.102, 15.658], [7.688, 0.458, 13.63], [6.882, 7.926, 14.815], [2.928, 7.653, 13.567], [7.858, 3.352, 14.966], [8.783, 9.262, 14.724], [0.534, 8.262, 15.471], [2.807, 9.302, 9.984], [4.398, 0.749, 14.057]]}, "run_times": ["melt and quench of 2 cells with the learned potential PET-MAD, 64 runs (156 atoms): 2,071 to 7,393 s each on 4 vCPUs (AMD EPYC, Intel Xeon).", "r²SCAN relaxation, 126 runs (156 atoms): 105 to 1,042 s each on 16 vCPUs (AMD EPYC, Intel Xeon).", "HSE06 single point, 4 runs (156 atoms): 309 to 415 s each on 16 vCPUs (AMD EPYC)."]}